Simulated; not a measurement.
{"formula": "RbCrSnSe4", "space_group": "Pm", "property": "refractive index and optical absorption", "method": {"name": "r²SCAN+rVV10 by independent particles, moved to HSE06's gap, without excitons, local fields, phonons or spin–orbit coupling", "program": "dft", "known_error": "We have no test on magnets, and in our tests on 54 other crystals with direct gaps over 1.2 eV, it missed the refractive index measured below the gap by 3% on average."}, "notes": ["In a magnet one shift for all transitions is crude, and those within an ion's own shell, which colour many such crystals, are missing.", "Spin–orbit coupling, which is left out, narrows the band gap by an estimated 0.07 eV, and may move the onsets by as much.", "HSE06 can open a false gap in a magnetic chalcogenide, pnictide or intermetallic compound of V, Cr, Fe, Co or Ni that is really a metal, or make a real gap far too wide: in one of our tests three times the measured one.", "The onsets share the error of HSE06's gap. In our tests on 44 magnetic insulators of 3d metals, HSE06 missed the measured gap, mostly an edge of absorption, by 0.7 eV on average, and was usually too wide.", "The remaining notes are on the crystal's structure and ground state.", "Without a U, the gap in r²SCAN+rVV10 of a compound with moments on an open d shell can be several times too narrow.", "r²SCAN+rVV10 can choose the wrong magnetic order, or give one to a crystal that really has none."], "caution": "Some of these results are doubtful; see the notes after them.", "structure": {"cell": {"a": 6.489, "b": 3.83, "c": 8.451, "beta": 105.84}, "sites": [["Rb", "1a", 0, 0, 0], ["Cr", "1a", 0.1382, 0, 0.506], ["Sn", "1b", 0.6401, 0.5, 0.5052], ["Se", "1a", 0.5225, 0, 0.6903], ["Se", "1a", 0.7537, 0, 0.3193], ["Se", "1b", 0.0511, 0.5, 0.6801], ["Se", "1b", 0.2291, 0.5, 0.3329]], "relaxed_in": "r²SCAN+rVV10", "starting_structure": "a calculated one, made by putting other elements into a structure from the Materials Project or the Crystallography Open Database and relaxing it with the learned potential PET-OMat"}, "values": {"refractive_index_at_long_wavelengths": 2.67, "electronic_permittivity": 7.12, "refractive_index_at_589_nm": 2.98, "refractive_index_at_589_nm_by_polarisation": {"perpendicular to the ab plane": 2.66, "along b": 3.11, "along a": 3.14}, "birefringence_at_long_wavelengths": 0.396, "birefringence_at_589_nm": 0.479, "abbe_number": null, "onset_of_direct_absorption_at_1_per_μm_eV": 1.58, "onset_above_band_gap_eV": 0.46, "onset_of_direct_absorption_at_10_per_μm_eV": 2.36, "direct_absorption_at_589_nm_per_μm": 4.7, "efficiency_of_an_ideal_solar_cell_0.5_μm_thick_by_direct_absorption_percent": 19.7}, "ground_state": {"method": "r²SCAN+rVV10", "program": "dft", "energy_above_hull_meV_per_atom": 0, "magnetic_order": "antiferromagnetic"}, "notes_on_the_results": {"notes": ["Every transition is moved up by 0.35 eV, which makes the least direct gap 1.54 eV, as in HSE06. The band gap in HSE06 is 1.12 eV, and without phonons nothing is absorbed between the two.", "The transition across r²SCAN+rVV10's least direct gap is allowed: its Kane energy 2|p|²/m is 1.20 eV, as a mean over polarisations.", "Some polarisation reaches 1 per μm at 1.54 eV, and at 2.22 eV all of them do, a spread of 0.68 eV. The first polarisation lies at 5° from a and the last perpendicular to the ab plane, 87° apart.", "Up to 9 eV, the mean ε₂, smoothed by 0.1 eV, has peaks of 7.6 at 3.1 eV, 6.9 at 4.0 eV and 8.4 at 5.7 eV.", "Light of 589 nm lies above the direct gap, so the index there is the real part of a complex one, which we haven't tested and which can change fast with the wavelength. The mean index rises by 0.2880 from 656 to 486 nm, for an Abbe number of 6.9, which doesn't count, since the crystal absorbs at or near those wavelengths.", "Sunlight (AM1.5G) offers 43.7 mA/cm² above the band gap of 1.12 eV, of which a film 500 nm thick on a mirror, with no reflection at its front, absorbs 26.2 by direct transitions. With only the radiative loss of a perfect absorber with that gap, a film's efficiency would be 19.7%. With so indirect a gap a real film also absorbs with a phonon's help, as silicon does, and could be far more efficient."]}, "run_times": {"this_property": ["HSE06 single point with band energies (14 atoms, 18 k-points, bands at 7 k-points, spin-polarised): 37 s on 16 vCPUs (AMD EPYC).", "PBEsol+U single point (14 atoms, 8 k-points, spin-polarised): 8 s on 4 vCPUs (AMD EPYC).", "HSE06 single point (14 atoms, 18 k-points, spin-polarised): 73 s on 16 vCPUs (Intel Xeon).", "r²SCAN+rVV10 single point with independent-particle optics (14 atoms, 100 k-points, 50-point k-mesh for the optics, 183 bands, k·p interpolation between the k-points, spin-polarised): 1.8 min on 16 vCPUs (AMD EPYC).", "r²SCAN+rVV10 single point with independent-particle optics (14 atoms, 100 k-points, 1 k-point for the optics, 33 empty bands, spin-polarised): 4.2 min on 16 vCPUs (Intel Xeon).", "Together these used 2.1 vCPU-hours."]}}